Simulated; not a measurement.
{"formula": "MnH2CPO6", "space_group": "C2/m", "property": "magnetic ordering temperature, exchange couplings and magnons", "method": {"name": "r²SCAN+U (U = 1.7 eV on Mn) fit to collinear orders' energies, with a classical Monte Carlo", "program": "The DFT code and UppASD 6.0.2", "known_error": "On oxides and fluorides with a U it was mostly too low, and came within a quarter of the measured ordering temperature for 7 of 9 in our first test but only 1 of 11 in a second, where it gave 0.1 to 2 times the measured one, and it was far too high for a ferromagnetic iodide."}, "notes": ["The couplings are from the energies of collinear orders, with the relaxed crystal held. 14 runs were made, in cells of up to 44 atoms. The k-meshes have 24 to 40 points.", "The magnons are from linear spin-wave theory without anisotropy.", "The Curie–Weiss temperature is much rougher than an ordering temperature, and can have the wrong sign where couplings compete.", "A coupling's neighbours are the number of such pairs that an atom of its first site has, on average.", "With the same couplings, quantum spins S would have mean-field and Curie–Weiss temperatures (S + 1)/S times as large as these classical ones.", "With a U the couplings and magnons may still be too strong. Classical spins order too low, which can hide that in the temperature.", "The remaining notes are on the crystal's structure and ground state.", "In our tests on oxides of divalent Mn or Ni, the gap in r²SCAN with a U was mostly too narrow, by up to 1.8 eV.", "r²SCAN+U can choose the wrong magnetic order, or give one to a crystal that really has none."], "structure": {"cell": {"a": 5.999, "b": 15.053, "c": 5.517, "beta": 111.87}, "sites": [["Mn", "4g", 0, 0.1922, 0], ["H", "8j", 0.2213, 0.4049, 0.3228], ["C", "4i", 0.103, 0, 0.9478], ["P", "4h", 0, 0.329, 0.5], ["O", "8j", 0.1114, 0.2758, 0.7503], ["O", "8j", 0.1787, 0.0744, 0.9106], ["O", "8j", 0.2084, 0.39, 0.4926]], "relaxed_in": "r²SCAN+U (U = 1.7 eV on Mn)", "starting_structure": "a measured one from the Crystallography Open Database"}, "values": {"neel_temperature_K": 11, "mean_field_temperature_K": 18, "curie_weiss_temperature_K": -7.1, "model_keeps_the_order": true, "magnon_bandwidth_meV": 2.3, "fastest_magnon_speed_km_per_s": 0.86, "slowest_magnon_speed_km_per_s": 0.37, "mean_spins_with_what_they_induce_μB": {"Mn": 5.0}, "chief_couplings": [{"pair": "Mn–Mn", "distance_Å": 3.47, "neighbours": 2, "spins": "parallel", "J_meV": 0.69}, {"pair": "Mn–Mn", "distance_Å": 5.49, "neighbours": 2, "spins": "opposed", "J_meV": -0.43}, {"pair": "Mn–Mn", "distance_Å": 5.52, "neighbours": 2, "spins": "opposed", "J_meV": -0.03}, {"pair": "Mn–Mn", "distance_Å": 5.79, "neighbours": 1, "spins": "opposed", "J_meV": -2.17}, {"pair": "Mn–Mn", "distance_Å": 6.0, "neighbours": 2, "spins": "parallel", "J_meV": -0.02}, {"pair": "Mn–Mn", "distance_Å": 6.46, "neighbours": 2, "spins": "opposed", "J_meV": -0.05}]}, "ground_state": {"method": "r²SCAN+U", "program": "dft", "energy_above_hull_meV_per_atom": 25, "magnetic_order": "antiferromagnetic"}, "notes_on_the_results": {"notes": ["They are fitted to E = −Σ J e·e over pairs of unit vectors, so a positive J favours parallel spins. There are 6 couplings, out to 6.5 Å, which take in those of longer bonds. The fit misses the energies by 0.00 meV per spin, where those energies span 4.4 meV per spin.", "All of one atom's couplings add up to: Mn +4.55 meV. In such a sum each counts as positive where it favours this order. In the model, parallel spins lie 3.2 meV per spin above this order, with the structure held.", "In the model this order is stable against every small turn, so no spiral, canting or other order lies lower."]}, "run_times": {"this_property": ["r²SCAN+U single point, 12 runs (44 atoms, 24 k-points, spin-polarised): 10 to 18 s each on 16 vCPUs (AMD EPYC), summing to 2.6 min.", "r²SCAN+U single point, 2 runs (22 atoms, 40 k-points, spin-polarised): 16 to 23 s each on 4 vCPUs (AMD EPYC).", "UppASD, classical Heisenberg Monte Carlo temperature scan with the model's ground state and spin waves (4 spins and 22 couplings per cell, supercells of some thousands of spins): 16 s on 16 vCPUs (Intel Xeon).", "Together these used 49 vCPU-minutes."]}}